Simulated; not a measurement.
{"formula": "ScAg2Zn2", "space_group": "Cm", "property": "Bader charges", "method": {"name": "r²SCAN, with Bader's analysis of the density", "program": "our DFT code", "known_error": "In our tests on over 100 crystals, our DFT code's and VASP's mean charges of an element differed by 0.01 e in the median, and by about 0.3 e at most, in perchlorates, where our DFT code's match a calculation with all the electrons."}, "notes": ["Sites are numbered by element in the order of the structure's list, and are given only where an element's atoms differ by 0.05 e or more.", "A Bader charge is not an oxidation state: in a salt it's usually smaller, and in an alloy it also counts how the atoms share the space.", "Our own script averages the atoms' charges, and gives any maximum of the density on a bond between two like atoms of a non-metal or metalloid to those atoms.", "Electrons between the atoms, as in an electride, count as an atom's unless the density has a maximum there."], "values": {"mean_charges_e": {"Sc": 1.53, "Ag": -0.59, "Zn": -0.17}, "charges_of_unlike_sites_e": {"Zn1": -0.26, "Zn2": -0.09}, "mean_basin_volumes_Å3": {"Sc": 11.5, "Ag": 20.0, "Zn": 15.9}}, "structure": {"cell": {"a": 7.933, "b": 4.588, "c": 5.285, "beta": 119.79}, "sites": [["Sc", "2a", 0, 0, 0], ["Ag", "2a", 0.212, 0, 0.6358], ["Ag", "2a", 0.4197, 0, 0.2604], ["Zn", "2a", 0.6027, 0, 0.8073], ["Zn", "2a", 0.789, 0, 0.3678]], "relaxed_in": "r²SCAN", "starting_structure": "a calculated one from the Alexandria database"}, "ground_state": {"method": "r²SCAN", "program": "our DFT code", "energy_above_hull_meV_per_atom": 67, "magnetic_order": "none"}, "notes_on_the_results": {"notes": ["The remaining notes are on the crystal's structure and ground state.", "The crystal's structure is within 0.1 Å of space group R3m."]}, "run_times": {"this_property": ["Our DFT code, r²SCAN single point with Bader charges (5 atoms, 1,089 k-points): 43 s on 4 vCPUs (AMD EPYC)."]}}